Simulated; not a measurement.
{"formula": "InBr2", "space_group": "Pnna", "property": "spin–orbit splittings at the band edges", "method": {"name": "r²SCAN with spin–orbit coupling", "program": "dft", "known_error": "In our tests on 11 semiconductors with no atom heavier than tellurium, r²SCAN's split-off energies were typically 5% under the measured ones (in Carrier and Wei, arXiv:cond-mat/0403409), while its gaps are usually too narrow, and its spin splittings have had only one test against measurement (Sakano et al., arXiv:1205.3005)."}, "notes": ["The bands, and so the gap, were made self-consistent with spin–orbit coupling, with no atom moved.", "The crystal has an inversion, which with time reversal keeps every level twofold, so no band's spins are split.", "The remaining notes are on the crystal's structure and ground state.", "The gap of a halide in r²SCAN+rVV10 is typically 25 to 35% too narrow, by our tests."], "structure": {"cell": {"a": 7.909, "b": 10.144, "c": 10.335}, "sites": [["In", "4c", 0.25, 0, 0.1809], ["In", "4d", 0.6742, 0.25, 0.25], ["Br", "8e", 0.0031, 0.5498, 0.8218], ["Br", "8e", 0.1528, 0.6919, 0.4556]], "relaxed_in": "r²SCAN+rVV10", "starting_structure": "a calculated one from the Materials Project"}, "values": {"r²SCAN_gap_without_the_coupling_eV": 2.28, "r²SCAN_gap_with_the_coupling_eV": 2.28, "valence_top_at": "Γ", "conduction_bottom_at": "Γ", "valence_spin_splitting_meV": 0, "valence_spin_splitting_coefficient_α_eV_Å": 0, "conduction_spin_splitting_meV": 0, "conduction_spin_splitting_coefficient_α_eV_Å": 0}, "ground_state": {"method": "r²SCAN+rVV10", "program": "dft", "energy_above_hull_meV_per_atom": 29, "magnetic_order": "none"}, "notes_on_the_results": {"notes": ["Without the coupling, neither edge is a threefold level that lies clear of the other bands, so no split-off energy is given."]}, "run_times": {"this_property": ["r²SCAN single point (24 atoms, 3×3×3 k-mesh): 24 s on 4 vCPUs (AMD EPYC).", "r²SCAN single point (24 atoms, 54 k-points): 11 s on 16 vCPUs (AMD EPYC).", "r²SCAN single point with band energies, 2 runs (24 atoms, 3×3×3 k-mesh): 9 s (bands at 4 k-points) and 22 s (bands at 47 k-points) on 16 vCPUs (AMD EPYC).", "r²SCAN+SOC single point with band energies (24 atoms, 3×3×3 k-mesh, with a search for the band edges over many further k-points): 34 s on 16 vCPUs (AMD EPYC).", "Together these used 22 vCPU-minutes."]}}